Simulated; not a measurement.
{"formula": "C8H8O2", "space_group": "P2_1/c", "property": "point defect", "of": {"defect": "N on O's site", "site": ["O", "4e", 0.24, 0.7164, 0.4665]}, "method": {"name": "r²SCAN+rVV10 supercell at one k-point, searched from several starting structures in PBEsol, corrected for its size, and set against HSE06's band edges", "program": "VASP 6.6.1, with our DFT code for the band edges and the permittivity, and pydefect 0.10.1 for the correction", "known_error": "Twenty-four acceptors' levels were 0.26 eV from measured ones on average, and mostly too deep; formation energies were 0.5 eV off for Schottky and Frenkel pairs, nearly all in halides, and a like calculation of neutral oxygen vacancies was 0.8 eV off."}, "notes": ["Charges from +1 to −1 were calculated, in a supercell of 144 atoms whose images lie 11.1 Å apart. There, at one mean-value k-point, away from Γ, VASP relaxed eleven defect structures with PBEsol, and then, with r²SCAN+rVV10, the best at each charge that the defect held. A relaxation stops, often at its first step in the second functional, once it is predicted to gain under 4 meV more in the first or 8 meV in the second, and that gain is counted. One that runs out of steps may have up to 50 meV left. The size correction (after Kumagai and Oba) uses a static permittivity of 2.7 to 4.7 by axis. Of two sites it is on the one that is lowest at a charge of −1, by 0.13 eV in PBEsol. Its other charges were started only there, and on another site its levels may differ.", "The remaining notes are on the crystal's structure and ground state.", "In a crystal of molecules, the gap in r²SCAN+rVV10 was typically 35 to 45% narrower than by G₀W₀ in our tests."], "caution": "Some of these results are doubtful; see the notes after them.", "structure": {"cell": {"a": 7.35, "b": 8.375, "c": 10.634, "beta": 93.59}, "sites": [["C", "4e", 0.1128, 0.1724, 0.3382], ["C", "4e", 0.1567, 0.0202, 0.3786], ["C", "4e", 0.1624, 0.1965, 0.9147], ["C", "4e", 0.2496, 0.5066, 0.996], ["C", "4e", 0.2574, 0.2208, 0.0315], ["C", "4e", 0.2855, 0.6715, 0.0369], ["C", "4e", 0.2988, 0.1256, 0.5715], ["C", "4e", 0.3763, 0.7026, 0.1647], ["H", "4e", 0.0399, 0.1925, 0.2479], ["H", "4e", 0.1162, 0.581, 0.8201], ["H", "4e", 0.1652, 0.5343, 0.4275], ["H", "4e", 0.2953, 0.1187, 0.0902], ["H", "4e", 0.2977, 0.6513, 0.2387], ["H", "4e", 0.3692, 0.1085, 0.6631], ["H", "4e", 0.3891, 0.6691, 0.6791], ["H", "4e", 0.5117, 0.6478, 0.1725], ["O", "4e", 0.1147, 0.0512, 0.872], ["O", "4e", 0.24, 0.7164, 0.4665]], "relaxed_in": "r²SCAN+rVV10", "starting_structure": "a measured one from the Crystallography Open Database"}, "values": {"host_band_gap_eV": 3.69, "stable_charges": [0, -1], "transition_levels": [{"charges": "0/-1", "above_valence_band_eV": 2.06, "below_conduction_band_eV": 1.63}], "formation_energy_with_fermi_level_at_valence_band_top_eV": {"+1": 2.7, "0": 1.98, "-1": 4.04}, "formation_energy_with_fermi_level_in_mid_gap_eV": 1.98, "growth_for_these_energies": {"chemical_potentials_from_elements_at_0_K_eV": {"N": -1.03, "O": -2.56}, "in_equilibrium_with": ["the phases into which the crystal would decompose, in its place", "elemental C", "N₂ gas at 1000 K and 1 bar", "solid CH₄ from the Materials Project", "solid H₂O from the Materials Project"]}, "unpaired_electrons": {"0": 1, "-1": 0}, "capture_of_a_carrier": {"charge_before": -1, "captures": "hole", "zero_phonon_line_eV": 2.06, "relaxation_energy_eV": 0.76, "mean_phonon_energy_meV": 57, "huang_rhys_factor": null, "classical_barrier_to_nonradiative_capture_eV": 0.56, "emission_peak_if_radiative_eV": 1.3, "emission_width_at_300_K_eV": 0.55}}, "ground_state": {"method": "r²SCAN+rVV10", "program": "our DFT code", "energy_above_hull_meV_per_atom": 169, "magnetic_order": "none"}, "notes_on_the_results": {"notes": ["Aligned by the mean electrostatic potential, HSE06's valence-band top lies 0.36 eV below r²SCAN+rVV10's, and its conduction-band bottom 0.40 eV above r²SCAN+rVV10's, whose gap is 2.93 eV with the supercell's settings. Unless it is said below, a deep level stays put while those edges move, so its depth changes by that edge's shift.", "At a charge of −1, it has 1 H at 1.03 Å and 1 C at 1.28 Å, where O had 1 C at 1.23 Å, and lies 0.5 Å off the site, and one H atom has moved 0.8 Å towards the defect's site. At a charge of 0, with one unpaired electron and 72% of the atoms' spin on one N, it has 1 C at 1.26 Å, where O had 1 C at 1.23 Å, and lies 0.3 Å off the site.", "At a charge of +1 it or the atoms near it can rearrange, but the best such structure that was found misses being stable by 0.71 eV where it comes nearest: it has 1 C at 1.25 Å, where O had 1 C at 1.23 Å, and lies 0.9 Å off the site.", "By these energies the crystal can't form from H₂ and O₂ at 1000 K and 1 bar (−0.71 eV for H and −1.10 eV for O), so, of the growths that its competing phases allow, the one that needs the least of those gases is taken, whether or not it is the best. These energies put the crystal 169 meV per atom above its competing phases of other formulas, so it is taken as level with them, which narrows the chemical potentials' range or fixes them.", "At a charge of −1 the defect can capture a hole from the valence-band top, which frees 2.06 eV. The atoms then move, by 7.4 amu^½ Å in mass-weighted distance, and give 0.76 eV to phonons, so the emission peaks at 1.30 eV. Of that relaxation, 0.08 eV is the correction for the cell's size, mostly for the ions' polarisation beyond it. The motion and its forces are only those within the cell. By the forces that set off that motion, the phonons' mean energy is 57 meV, and so the Huang–Rhys factor is 13. That makes the band 0.49 eV wide at half its height in the cold, and 0.55 eV at 300 K. The two states' parabolas cross 0.56 eV up, which is the classical barrier to capture without light. Any error in HSE06's gap passes into these energies. Stiff modes rule the phonons' mean energy, and far softer ones the atoms' motion, so that Huang–Rhys factor can't be trusted. The hole is taken from its band's edge, though by this method it first traps itself in this crystal, by perhaps 0.26 eV, which would lower the zero-phonon line by as much. In our tests in GaN, this method's emission peaks were 0.15 to 0.9 eV too low.", "No growth is in equilibrium with so unstable a crystal. Its own atoms' chemical potentials are on average 0.17 eV higher than those that are used, and one element's may be many times that, which would shift the formation energies, but not the levels.", "Only the nearest neighbours are listed, so longer bonds may be left out. HSE06 often makes so wide a gap too narrow, by a few tenths of an eV or, in the widest, by over 2 eV, so levels may lie further from one edge or both than is given, and one just inside the true gap may be missed. The edges' error also passes into the formation energies of charged states, and of those with a shallow or localised carrier.", "The remaining notes are on the crystal's structure and ground state.", "Its volume ends 5% smaller than in the measured structure from which it began. The calculation leaves out thermal and zero-point expansion."]}, "run_times": {"this_property": ["Our DFT code, r²SCAN single point, 2 runs (72 atoms): 7 s (18 k-points) and 13 s (60 k-points) on 16 vCPUs (AMD EPYC).", "Our DFT code, r²SCAN single point with band energies, 3 runs (72 atoms): from 7 s (36 k-points, bands at 4 k-points) to 21 s (18 k-points, bands at 68 k-points) on 16 vCPUs (AMD EPYC), summing to 36 s.", "Our DFT code, HSE06 single point (72 atoms, 18 k-points): 1.9 min on 32 vCPUs (AMD EPYC).", "Our DFT code, r²SCAN DFPT Γ-point phonons, permittivity and Born charges with their ground state (72 atoms, 24 k-points, further k-points of its own for the field's response): 3.5 min on 16 vCPUs (AMD EPYC).", "pydefect, finite-size charge corrections, 11 runs: 2 to 3 s each on 4 vCPUs (AMD EPYC), summing to 29 s.", "Its runs, timed or not, include those on the perfect crystal, and any on an element, but not those behind its hull of competing phases."]}}